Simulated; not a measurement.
{"formula": "HoB2", "space_group": "P6/mmm", "property": "an error bar on a formation energy", "method": {"name": "BEEF-vdW's ensemble, starting from the crystal as relaxed in r²SCAN", "program": "VASP 6.6.1", "settings": {"compare": "elements"}, "run_in": "BEEF-vdW", "as_run": ["Energies in BEEF-vdW, by VASP. Each spread is one standard deviation over its ensemble of functionals, with the structures and densities held.", "The crystal was relaxed again in BEEF-vdW, and its volume grew by 0.2%."], "by_quantity": ["formation energy: BEEF-vdW, with its ensemble's spread"], "in_general": "The crystal, its elements and competing phases are relaxed in BEEF-vdW, a trained functional with an ensemble of variants (Wellendorff et al., 2012). Of our 124 nonmagnetic compounds, 65% had a measured enthalpy within one spread. BEEF-vdW's formation enthalpies were 0.18 eV per atom too shallow for insulators, 0.12 for carbides, nitrides and borides, and about right for intermetallics. The spread misses errors that all variants share, as in NiO. VASP gives the energies, their parts, forces and stresses, and ASE makes the ensemble's members from the parts. Our own scripts step the structures to their minima, take differences between phases, and work out the members' spread and shares.", "caveats": ["Our PAW files hold the 4f electrons of Ho in the core, as those of a trivalent ion, so its 4f moments and levels are left out unless a method treats that shell by name."]}, "notes": ["Energies in BEEF-vdW, by VASP. Each spread is one standard deviation over its ensemble of functionals, with the structures and densities held.", "It wasn't set against any competing phase."], "values": {"formation_energy_in_BEEF-vdW_in_eV_per_atom": -0.611, "spread_of_the_formation_energy_over_BEEF-vdW's_ensemble_in_eV_per_atom": 0.085}, "structure": {"cell": {"a": 3.278, "c": 3.828}, "sites": [["Ho", "1a", 0, 0, 0], ["B", "2d", "1/3", "2/3", 0.5]], "relaxed_in": "r²SCAN", "starting_structure": "a measured one from the Crystallography Open Database"}, "notes_on_the_results": {"notes": ["The crystal was relaxed again in BEEF-vdW, and its volume grew by 0.2%.", "Formation energy: −0.611 eV per atom, with a spread of 0.085, from hcp Ho (space group P6_3/mmc) and α-rhombohedral B (space group R-3m)."], "on_the_method": {"uncertainty_of_the_calculation": {"formation energy": "0.08 eV per atom"}}}, "run_times": {"this_calculation": ["VASP, BEEF-vdW single point (3 atoms, 180 k-points, light settings): 9 s on 16 vCPUs (AMD EPYC).", "The learned potential PET-OMat, finite-difference Hessian to precondition DFT's relaxation, 2 runs (3 atoms): 8 to 9 s each on 4 vCPUs (Intel Xeon).", "VASP, BEEF-vdW relaxation, 2 runs (3 atoms, 3 steps): 26 s (648 k-points) and 47 s (3,584 k-points) on 16 vCPUs (AMD EPYC).", "VASP, BEEF-vdW single point with its error ensemble, 3 runs: from 21 s (2 atoms, 2,250 k-points) to 36 s (12 atoms, 6×6×6 k-mesh) on 16 vCPUs, summing to 83 s.", "Together these used 45 vCPU-minutes."]}}